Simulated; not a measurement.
{"formula": "Cu2GaAlTe4", "space_group": "I-42m", "property": "band gap under pressure", "method": {"name": "r²SCAN+rVV10, from cells of slightly less and more volume with the shape and atoms relaxed, at 0 K", "program": "dft", "known_error": "In our tests of r²SCAN on nine mostly stiff crystals without moments, the gap's dE/d ln V was on average 1.0 eV from the measured one and its dE/dP 7 meV per GPa, though a soft crystal's error per GPa can be many times that."}, "notes": ["The slopes leave out spin–orbit coupling, which can change them.", "The remaining notes are on the crystal's structure and ground state.", "r²SCAN+rVV10 puts Cu's and Ag's filled d levels too high, so such a compound's gap is typically 0.6 to 1.1 eV too narrow, and can close.", "With spin–orbit coupling a gap in r²SCAN+rVV10 is usually too narrow, so it needn't be nearer the real one than the gap without."], "values": {"gap_slope_with_pressure_meV_per_GPa": 40.7, "gap_slope_with_log_volume_eV": -2.39, "least_direct_gap_slope_with_log_volume_eV": -3.54, "hydrostatic_bulk_modulus_GPa": 58.7}, "structure": {"cell": {"a": 5.981, "c": 12.055}, "sites": [["Cu", "4d", 0, 0.5, 0.25], ["Ga", "2a", 0, 0, 0], ["Al", "2b", 0, 0, 0.5], ["Te", "8i", 0.2496, 0.2496, 0.3683]], "relaxed_in": "r²SCAN+rVV10", "starting_structure": "a calculated one from the Alexandria database"}, "ground_state": {"method": "r²SCAN+rVV10", "program": "dft", "energy_above_hull_meV_per_atom": 9, "band_gap_eV": 0.52, "band_gap_with_spin_orbit_eV": 0.36, "magnetic_order": "none"}, "notes_on_the_results": {"notes": ["With 2% less and more volume (steps of 0.02 in ln V), and the shape and atoms relaxed, the pressure changes by +1.23 and −1.12 GPa, which is a bulk modulus of 58.7 GPa. Each 1% of volume changes a by 0.34% and c by 0.32%.", "The r²SCAN+rVV10 gap changes by +48 meV when squeezed and by −47 meV when stretched, so dE/d ln V is −2.39 eV and dE/dP is 40.7 meV per GPa.", "The least direct gap changes by +70 meV when squeezed and by −72 meV when stretched, so its dE/d ln V is −3.54 eV and its dE/dP is 60.3 meV per GPa."]}, "run_times": {"this_property": ["r²SCAN+rVV10 relaxation in a fixed cell, 5 runs (8 atoms, 200 k-points): from 6 s (1 step) to 12 s (3 steps) on 16 vCPUs (AMD EPYC), summing to 44 s.", "r²SCAN+rVV10 single point with band energies, 3 runs (8 atoms): from 17 s (5×5×5 k-mesh, bands at 31 k-points) to 30 s (147 k-points, bands at 37 k-points) on 4 vCPUs (AMD EPYC), summing to 66 s.", "Together these used 16 vCPU-minutes."]}}